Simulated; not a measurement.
{"formula": "Y3PtGa5", "space_group": "P-62m", "property": "electric field gradients and quadrupole couplings", "method": {"name": "r²SCAN", "program": "dft", "known_error": "These runs use's own PAW data, which differ from the ground state's."}, "notes": ["The gradients are for atoms at rest. Vzz is the tensor's principal value of largest size. A coupling is the size of eQVzz/h, for the isotope's tabulated quadrupole moment Q (Stone, IAEA, INDC(NDS)-0833, 2021). A site's number counts its element's sites in the structure's order.", "Spin–orbit coupling is left out, which can move the gradients at and beside Pt. In our tests it moved some heavy elements' by next to nothing, and Bi's in Bi₂Se₃ by over half.", "We haven't compared a gradient at Pt with measurement, so the known error doesn't cover it."], "caution": "Some of these results are doubtful; see the notes after them.", "values": {"sites": {"Y": {"Vzz_1e21_V_per_m2": -4.36, "asymmetry": 0.44}, "Pt": {"Vzz_1e21_V_per_m2": 0.9, "asymmetry": 0.0, "Vzz_axis": "along c"}, "Ga1": {"Vzz_1e21_V_per_m2": -8.8, "asymmetry": 0.0, "isotope": "69Ga", "quadrupole_coupling_size_MHz": 36.4, "highest_NQR_line_MHz": 18.2}, "Ga2": {"Vzz_1e21_V_per_m2": -5.93, "asymmetry": 0.01, "isotope": "69Ga", "quadrupole_coupling_size_MHz": 24.5, "highest_NQR_line_MHz": 12.3}}}, "structure": {"cell": {"a": 6.944, "c": 4.251}, "sites": [["Y", "3f", 0.4155, 0, 0], ["Pt", "1a", 0, 0, 0], ["Ga", "2d", "1/3", "2/3", 0.5], ["Ga", "3g", 0.7595, 0, 0.5]], "relaxed_in": "r²SCAN", "starting_structure": "a guess, made by putting other elements into a known structure and scaling its cell"}, "ground_state": {"method": "r²SCAN", "program": "dft", "energy_above_hull_meV_per_atom": 13, "magnetic_order": "none"}, "notes_on_the_results": {"notes": ["By Löwdin's projections in the DFT code, Pt's d orbitals hold 8.91 electrons, and dxy + dx²−y² − (dxz + dyz)/2 − dz² is +0.11, with z along the axis of Vzz. These counts move charge from anions to cations, so they compare only between sites with like neighbours, and to about 0.03 electron. A positive imbalance makes Vzz more positive, but uneven p orbitals, which aren't counted, often outweigh it.", "The gradient at Pt is what is left of large parts that cancel.", "At Y, Ga1 and Ga2, a coarser mesh of k-points may change the gradient by up to a quarter, or by 0.04 × 10²¹ V/m² where it is small."]}, "run_times": {"this_property": ["r²SCAN single point with electric field gradients (9 atoms, 2,736 k-points): 3.1 min on 4 vCPUs (Intel Xeon).", "r²SCAN single point with electric field gradients on a coarser k-mesh as a check (9 atoms, 1,215 k-points): 63 s on 4 vCPUs (Intel Xeon).", "r²SCAN single point (9 atoms, 588 k-points): 35 s on 4 vCPUs (Intel Xeon).", "Together these used 19 vCPU-minutes."]}}